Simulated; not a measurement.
{"formula": "CrV2S4", "space_group": "C2/m", "property": "band gap", "method": {"name": "HSE06, without phonons or spin–orbit coupling", "program": "dft", "known_error": "In our tests on 44 magnetic insulators of 3d metals, HSE06 missed the measured gap, mostly an edge of absorption, by 0.7 eV on average, and was usually too wide."}, "notes": ["Whether the gap is direct is judged in the zone of the magnetic cell, which is twice as large as the crystal's primitive cell and folds its bands.", "HSE06 can open a false gap in a magnetic chalcogenide, pnictide or intermetallic compound of V, Cr, Fe, Co or Ni that is really a metal, or make a real gap far too wide: in one of our tests three times the measured one.", "The remaining notes are on the crystal's structure and ground state.", "r²SCAN can give a metal moments that are too large, or that the real one lacks, and can choose the wrong order."], "caution": "The crystal's structure or ground state is in some doubt; see the notes after the results.", "values": {"band_gap_eV": 0.92, "gap_type": "indirect", "least_direct_gap_eV": 1.22}, "structure": {"cell": {"a": 12.553, "b": 3.399, "c": 6.001, "beta": 116.35}, "sites": [["Cr", "2a", 0, 0, 0], ["V", "4i", 0.2615, 0, 0.2997], ["S", "4i", 0.1137, 0, 0.4436], ["S", "4i", 0.3673, 0, 0.0263]], "relaxed_in": "r²SCAN", "starting_structure": "a calculated one from the Materials Project"}, "ground_state": {"method": "r²SCAN", "program": "dft", "energy_above_hull_meV_per_atom": 16, "band_gap_eV": 0.0, "magnetic_order": "antiferromagnetic"}, "notes_on_the_results": {"notes": ["The structure was relaxed as a metal's, since r²SCAN leaves it no gap.", "The remaining notes are on the crystal's structure and ground state.", "In its magnetic order, a distortion strains the crystal by up to 0.5% and shifts atoms by up to 0.02 Å, which is averaged out in the structure that is given.", "The ground state's bands, in r²SCAN, touch or overlap only slightly, and that functional can close a real gap."]}, "run_times": {"this_property": ["HSE06 single point with band energies, 2 runs (14 atoms, 64 k-points, bands at 4 k-points, spin-polarised): 6.8 to 9.4 min each on 16 vCPUs.", "PBEsol+U single point, 2 runs (14 atoms, 18 k-points, spin-polarised): 6 to 17 s each on 4 vCPUs (AMD EPYC).", "PBEsol+U search for the lowest filling of the orbitals (14 atoms, 18 k-points, spin-polarised, light settings): 20 s on 4 vCPUs (AMD EPYC).", "Together these used 4.4 vCPU-hours."]}}